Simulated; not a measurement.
{"formula": "Cr2N", "space_group": "P-31m", "property": "relaxed structure and ground state", "method": {"name": "r²SCAN", "program": "dft", "in_general": "The crystal is relaxed with density functional theory in a plane-wave PAW code, using r²SCAN, a meta-GGA functional, with spin. DFT starts from a learned potential's guess (PET-MAD or PET-OMat) where that lies near the starting structure, and from the starting structure too where the guess goes far. A few collinear magnetic orders are tried wherever a moment survives, and the relaxation keeps the starting symmetry unless such an order lowers it. All this is at 0 K, for perfectly ordered crystals, without zero-point energy, spin–orbit coupling, a Hubbard U or long-range dispersion forces.", "caveats": ["In our tests r²SCAN made most magnetic metals' net moments too large, a few by over half. A weak moment can be several times too large, and even a large one may not be real."]}, "notes": ["In our tests r²SCAN made most magnetic metals' net moments too large, a few by over half. A weak moment can be several times too large, and even a large one may not be real."], "values": {"volume_Å3_per_atom": 10.27, "density_g_per_cm3": 6.36, "formation_energy_eV_per_atom": -0.437, "cohesive_energy_eV_per_atom": 4.36, "band_gap_eV": 0.0, "magnetic_order": "antiferromagnetic", "net_spin_moment_μB_per_formula_unit": 0.0, "largest_atomic_spin_moment_μB": 1.99}, "structure": {"cell": {"a": 4.852, "c": 4.534}, "sites": [["Cr", "6k", 0.3353, 0, 0.2454], ["N", "1a", 0, 0, 0], ["N", "2d", "1/3", "2/3", 0.5]], "relaxed_in": "r²SCAN", "starting_structure": "a measured one from the Crystallography Open Database", "before_relaxation": {"space_group": "P-31m", "cell": {"a": 4.811, "c": 4.477}, "sites": [["Cr", "6k", 0.333, 0, 0.2491], ["N", "1a", 0, 0, 0], ["N", "2d", "1/3", "2/3", 0.5]]}}, "measured": ["Measured at an unlisted temperature: a = 4.811 Å and c = 4.477 Å (Cabana et al., Inorganic Chemistry, 2004; COD 4311894). The relaxed volume is 3.0% larger. In the measured cell, the relaxed fractional coordinates put every atom within 0.02 Å of its measured place."], "notes_on_the_results": {"notes": ["Relaxed Cr₂N: space group P-31m, 9 atoms in the primitive cell, 10.27 Å³ per atom, 6.36 g/cm³", "Neighbours: Cr has 3 N (1 at 1.97 and 2 at 1.98 Å) and 12 Cr at 2.74 to 2.82 Å. N1 has 6 Cr at 1.97 Å [NCr₆ octahedron]. N2 has 6 Cr at 1.98 Å [NCr₆ octahedron].", "Formation energy: −0.437 eV per atom, from antiferromagnetic bcc Cr (space group Im-3m) and N₂ molecules.", "Cohesive energy: 4.36 eV per atom, from free atoms. The elements' own are Cr 3.49, N 4.79.", "Magnetism: antiferromagnetic, with no net moment. Spins are opposed in 2/3 of the Cr–Cr pairs at 2.74 Å and in 2/3 at 2.76 Å. The spins form alternating (100) layers, 1.4 Å apart. The pairs that N bridges at over 140° are Cr–N–Cr at 3.94 Å (180°) and 3.97 Å (180°), all parallel. The moments within atomic spheres, whose radii are about 0.4 of each atom's shortest bond and so grow with it, are Cr ±1.99 and ±1.71; N1 ±0.13; N2 ±0.09 μB.", "This is the lowest state found from 30 collinear starts. On one structure close to the final one, rougher runs with fewer k-points give the states these energies in meV per Cr, by the share of Cr–Cr pairs that are opposed: this order (2/3 at 2.74 Å, 2/3 at 2.76 Å, 2/3 at 2.81 Å, none at 3.94 Å and none at 3.97 Å), −252; all at 2.74 Å, 1/3 at 2.76 Å, 63% at 2.81 Å, all at 3.94 Å and 1/3 at 3.97 Å, −177; none at 2.74 Å, 2/3 at 2.76 Å, 59% at 2.81 Å, none at 3.94 Å and 2/3 at 3.97 Å, −147; none at 2.74 Å, none at 2.76 Å, 1/3 at 2.81 Å, none at 3.94 Å and all at 3.97 Å (1.3 μB on Cr), −44; parallel (1.2 μB on Cr), 0; all at 2.74 Å, all at 2.76 Å, 1/3 at 2.81 Å, all at 3.94 Å and all at 3.97 Å (1.4 μB on Cr), +61. With each relaxed and with the full k-points, this state lies 217 meV per Cr below parallel spins. The list leaves out further states, from −34 up.", "This order strains the crystal by up to 1.1% and shifts atoms by up to 0.08 Å, which is averaged out in the structure above. Before that averaging, 2/3 of Cr has 3 N (1 at 1.97, 1 at 1.99 and 1 at 2.00 Å) and 1/3 has 3 N at 1.97 Å.", "Band gap (r²SCAN): none, so it is a metal. The density of states at the Fermi level, averaged over about 0.1 eV, is 0.42 per eV per atom."]}, "run_times": {"this_calculation": ["r²SCAN single point, 8 runs (9 atoms): from 9 s (150 k-points, spin-polarised) to 37 s (8×8×8 k-mesh, spin-polarised, light settings) on 4 vCPUs, summing to 3.1 min.", "r²SCAN single point, 24 runs (spin-polarised): from 4 s (18 atoms, 256 k-points, light settings) to 38 s (9 atoms, 8×8×8 k-mesh, light settings) on 16 vCPUs, summing to 4.5 min.", "r²SCAN relaxation, 9 runs (spin-polarised): from 6 s (9 atoms, 8×8×8 k-mesh, 6 steps) to 43 s (18 atoms, 320 k-points, 8 steps) on 16 vCPUs, summing to 2.7 min.", "r²SCAN single point, 2 runs (9 atoms, 8×8×8 k-mesh, spin-polarised, light settings): 96 s to 1.8 min each on 16 vCPUs (AMD EPYC).", "r²SCAN single point (9 atoms, 8×8×8 k-mesh, spin-polarised, light settings): 1.9 min on 4 vCPUs (Intel Xeon).", "r²SCAN single point with band energies (18 atoms, 480 k-points, bands at 369 k-points, spin-polarised): 44 s on 16 vCPUs (AMD EPYC).", "Together these used 3.3 vCPU-hours."]}}